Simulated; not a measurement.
{"formula": "AgZn2AlTe4", "space_group": "I-42m", "property": "vacancy", "of": {"defect": "Te vacancy", "charge": 0}, "method": {"name": "r²SCAN+rVV10 supercell, relaxed in a fixed cell", "program": "dft", "known_error": "In 25 pure metals the vacancy's energy was 0.3 eV from the measured one on average and up to 1.1 eV off, and five vacancies other than O's in compounds with a gap were 0.2 to 1.1 eV too low; no alloy or metallic compound was checked, and of magnetic compounds only two oxides, whose O vacancies were 0.3 and 0.9 eV too high."}, "notes": ["It is in a supercell of 64 atoms that repeats every 12.4 Å.", "In the compound the chemical potential of Te is at most its element's, and wherever it is lower, the vacancy costs less by as much.", "Only the neutral defect was calculated, though in a crystal with a gap a charged one may cost less.", "The values leave out spin–orbit coupling.", "The remaining notes are on the crystal's structure and ground state.", "r²SCAN+rVV10 puts Cu's and Ag's filled d levels too high, so such a compound's gap is typically 0.6 to 1.1 eV too narrow, and can close.", "With spin–orbit coupling a gap in r²SCAN+rVV10 is usually too narrow, so it needn't be nearer the real one than the gap without."], "values": {"formation_energy_with_its_atom_put_in_its_element_eV": 2.87, "the_same_with_no_atom_moved_eV": 4.22, "element_as": "trigonal Te (space group P3_121)", "change_of_net_moment_muB": 0.0}, "structure": {"cell": {"a": 6.202, "c": 12.129}, "sites": [["Ag", "2a", 0, 0, 0], ["Zn", "4d", 0, 0.5, 0.25], ["Al", "2b", 0, 0, 0.5], ["Te", "8i", 0.2406, 0.2406, 0.3719]], "relaxed_in": "r²SCAN+rVV10", "starting_structure": "a calculated one, made by putting other elements into a structure from the Materials Project or the Crystallography Open Database and relaxing it with the learned potential PET-OMat"}, "ground_state": {"method": "r²SCAN+rVV10", "program": "dft", "energy_above_hull_meV_per_atom": 5, "magnetic_order": "none"}, "notes_on_the_results": {"notes": ["Relaxing moves the nearest atoms: 1 Al by 0.39 Å inwards; 2 Zn by between 0.42 Å inwards and 0.59 Å outwards; 1 Ag by 1.50 Å inwards. The distances that shorten by 0.4 Å or more, to under 3.6 Å, are 1 Ag–Al from 4.39 to 2.58 Å, 1 Ag–Zn from 4.34 to 2.65 Å and 1 Al–Zn from 4.34 to 3.55 Å.", "The crystal's gap in r²SCAN+rVV10 is 1.62 eV, and the vacancy leaves no level deep in it, and no free electrons or holes. Its empty levels lie down to about 0.2 eV under the conduction band, and its filled levels lie in the valence band or near it, so any electrons that it frees lie that low, which doesn't rule out a deep donor.", "A learned potential (PET-OMat) gave DFT its first guess. It also pushed the atoms around this vacancy to look for other minima, and the lowest that it reached in that way led DFT to the form that counts. Such a search can miss a still lower one. Also relaxed: the same site from its first guess, 0.04 eV higher (its largest move is Ag's 2.19 Å and its shortest new contact is Ag–Al at 2.60 Å)."]}, "run_times": {"this_property": ["The learned potential PET-OMat, relaxations of a supercell with a vacancy (63 atoms, 1 defect position): 41 s on 16 vCPUs (Intel Xeon).", "r²SCAN+rVV10 relaxation in a fixed cell, 3 runs (9 k-points): from 98 s (64 atoms, 5 steps) to 2.0 min (63 atoms, 7 steps) on 16 vCPUs, summing to 5.3 min.", "r²SCAN+rVV10 single point, 6 runs (63 atoms): from 73 s (16 k-points) to 4.0 min (9 k-points, spin-polarised) on 16 vCPUs (Intel Xeon), summing to 13 min.", "r²SCAN+rVV10 single point, 5 runs: from 11 s (8 atoms, 72 k-points) to 10 min (63 atoms, 9 k-points, spin-polarised) on 4 vCPUs, summing to 16 min.", "r²SCAN+rVV10 relaxation in a fixed cell (63 atoms, 9 k-points, 16 steps): 2.9 min on 16 vCPUs (AMD EPYC).", "Together these used 6.8 vCPU-hours.", "Its runs, timed or not, include those on the perfect crystal, but not any shared ones behind its element's energy."]}}